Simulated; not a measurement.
{"material": "amorphous La₀.₆Y₀.₄O₁.₅ on 4H-SiC", "family": "amorphous insulators on GaN and silicon carbide", "design": {"channel": "4H-SiC", "host": "La", "guest": "Y", "share": 0.4, "nitrogen": 0}, "what": "one periodic stack of amorphous La₀.₆Y₀.₄O₁.₅ and 4H-SiC(0001), with two interfaces", "formula": "La20Y14C120H24O63Si120", "method": "Quenched from the melt with the learned potential PET-MAD, and partly relaxed in r²SCAN with the channel's inner planes held. The barriers use this stack's line-up, HSE06 edges for the channel, and dielectric-dependent PBE0 edges for the vibrating glass. The channel is two mirrored halves, whose backs are capped with hydrogen and face each other across a gap.", "check_against_measurements": {"summary": "Barriers for holes were compared with 18 photoemission values from three groups, mostly of simple oxides on GaN. A change of insulator within one group's values was 0.63 eV off, against 1.03 eV for predicting no change, but among the metal oxides alone it was hardly better than predicting no change. Barriers for electrons failed the same check (1.6 eV off, no better than no change), and oxynitrides, the interface's own dipole and the other properties are unchecked.", "properties": {"barrier for holes": {"bar": "missed, with an error in a change of 0.63 eV, where 0.5 was allowed and predicting no change gives 1.03", "least_change_taken_as_resolved": "0.65 eV"}}, "failed": {"barrier for electrons": "an error in a change of 1.63 eV, against a bar of 0.50 and 1.60 for predicting no change"}}, "known_limit": "Against 12 measured cases on GaN and SiC, ten of this method's conduction edges were within about 0.8 eV, as often high as low. MgO's was about 3 eV too low, and that of an oxide of Al and Ti 1.5 eV too high. So a change in the barrier for electrons between insulators was no better than predicting none.", "caveats": ["By our own rule, a cell is partly crystallised if its cations' strongest Bragg peak is over half a perfect crystal's. Glassy ones have 0.15 to 0.4 of it, and some lie between.", "The hybrid's gaps of these glasses can miss those of real films by about 2 eV either way. Silica's is 9.9 eV against a measured 8.9 (Afanas'ev and Stesmans, 2000), and MgO's barriers on GaN are 2.3 eV for holes and 0.1 for electrons, against a measured 1.2 and 2.8 (Supardan and colleagues, 2019)."], "caution": "Some of these results are doubtful; see the notes after them.", "quench_ps": 13.8, "partly_crystallised": false, "strongest_bragg_peak_of_the_cations": 0.48, "barriers_ev": {"electrons": 0.109, "holes": 2.052}, "r2scan_gap_at_one_k_point_ev": 1.051, "largest_force_left_ev_angstrom": 0.555, "structure_from_learned_potential": {"lattice_angstrom": [[9.228, 5.328, 0.0], [-9.228, 5.328, 0.0], [0.0, 0.0, 45.823]], "sites_fractional": [["Si", 0.0037, 0.4998, 0.5979], ["Si", 0.164, 0.828, 0.5986], ["Si", 0.9947, 0.9967, 0.5986], ["Si", 0.1595, 0.3294, 0.6007], ["Si", 0.3367, 0.6728, 0.5992], ["Si", 0.3185, 0.1582, 0.5974], ["Si", 0.4955, 0.4928, 0.6006], ["Si", 0.6633, 0.8296, 0.5975], ["Si", 0.4951, 0.0133, 0.5967], ["Si", 0.6723, 0.3355, 0.5973], ["Si", 0.8318, 0.6654, 0.5985], ["Si", 0.8216, 0.1582, 0.5987], ["C", 0.1686, 0.6653, 0.5842], ["C", 0.3245, 0.997, 0.5832], ["C", 0.1586, 0.1659, 0.5843], ["C", 0.3307, 0.4989, 0.5869], ["C", 0.5, 0.8406, 0.5853], ["C", 0.4961, 0.3274, 0.5859], ["C", 0.6615, 0.6607, 0.585], ["C", 0.8294, 0.9963, 0.5844], ["C", 0.6656, 0.1689, 0.583], ["C", 0.8367, 0.5023, 0.5842], ["C", 0.9979, 0.8319, 0.5849], ["C", 0.9939, 0.3277, 0.5856], ["Si", 0.1672, 0.6665, 0.5432], ["Si", 0.3315, 0.9993, 0.5427], ["Si", 0.1649, 0.1668, 0.5433], ["Si", 0.3327, 0.4996, 0.5443], ["Si", 0.4998, 0.8347, 0.5435], ["Si", 0.4992, 0.3324, 0.5438], ["Si", 0.6655, 0.6652, 0.5435], ["Si", 0.8329, 0.9995, 0.5432], ["Si", 0.6669, 0.1672, 0.5425], ["Si", 0.8342, 0.5006, 0.5431], ["Si", 0.9996, 0.8332, 0.5435], ["Si", 0.999, 0.332, 0.5438], ["C", 0.1667, 0.5, 0.5295], ["C", 0.3333, 0.8333, 0.5295], ["C", 0.1667, 1.0, 0.5295], ["C", 0.3333, 0.3333, 0.5295], ["C", 0.5, 0.6667, 0.5295], ["C", 0.5, 0.1667, 0.5295], ["C", 0.6667, 0.5, 0.5295], ["C", 0.8333, 0.8333, 0.5295], ["C", 0.6667, 1.0, 0.5295], ["C", 0.8333, 0.3333, 0.5295], ["C", 0.0, 0.6667, 0.5295], ["C", 0.0, 0.1667, 0.5295], ["Si", 0.1667, 0.5, 0.4882], ["Si", 0.3333, 0.8333, 0.4882], ["Si", 0.1667, 1.0, 0.4882], ["Si", 0.3333, 0.3333, 0.4882], ["Si", 0.5, 0.6667, 0.4882], ["Si", 0.5, 0.1667, 0.4882], ["Si", 0.6667, 0.5, 0.4882], ["Si", 0.8333, 0.8333, 0.4882], ["Si", 0.6667, 1.0, 0.4882], ["Si", 0.8333, 0.3333, 0.4882], ["Si", 0.0, 0.6667, 0.4882], ["Si", 0.0, 0.1667, 0.4882], ["C", 0.1667, 0.6667, 0.4744], ["C", 0.3333, 0.0, 0.4744], ["C", 0.1667, 0.1667, 0.4744], ["C", 0.3333, 0.5, 0.4744], ["C", 0.5, 0.8333, 0.4744], ["C", 0.5, 0.3333, 0.4744], ["C", 0.6667, 0.6667, 0.4744], ["C", 0.8333, 0.0, 0.4744], ["C", 0.6667, 0.1667, 0.4744], ["C", 0.8333, 0.5, 0.4744], ["C", 0.0, 0.8333, 0.4744], ["C", 0.0, 0.3333, 0.4744], ["Si", 0.1667, 0.6667, 0.4332], ["Si", 0.3333, 0.0, 0.4332], ["Si", 0.1667, 0.1667, 0.4332], ["Si", 0.3333, 0.5, 0.4332], ["Si", 0.5, 0.8333, 0.4332], ["Si", 0.5, 0.3333, 0.4332], ["Si", 0.6667, 0.6667, 0.4332], ["Si", 0.8333, 0.0, 0.4332], ["Si", 0.6667, 0.1667, 0.4332], ["Si", 0.8333, 0.5, 0.4332], ["Si", 0.0, 0.8333, 0.4332], ["Si", 0.0, 0.3333, 0.4332], ["C", 1.0, 0.5, 0.4196], ["C", 0.1667, 0.8333, 0.4196], ["C", 0.0, 0.0, 0.4196], ["C", 0.1667, 0.3333, 0.4196], ["C", 0.3333, 0.6667, 0.4196], ["C", 0.3333, 0.1667, 0.4196], ["C", 0.5, 0.5, 0.4196], ["C", 0.6667, 0.8333, 0.4196], ["C", 0.5, 1.0, 0.4196], ["C", 0.6667, 0.3333, 0.4196], ["C", 0.8333, 0.6667, 0.4196], ["C", 0.8333, 0.1667, 0.4196], ["Si", 1.0, 0.5, 0.3783], ["Si", 0.1667, 0.8333, 0.3783], ["Si", 0.0, 0.0, 0.3783], ["Si", 0.1667, 0.3333, 0.3783], ["Si", 0.3333, 0.6667, 0.3783], ["Si", 0.3333, 0.1667, 0.3783], ["Si", 0.5, 0.5, 0.3783], ["Si", 0.6667, 0.8333, 0.3783], ["Si", 0.5, 1.0, 0.3783], ["Si", 0.6667, 0.3333, 0.3783], ["Si", 0.8333, 0.6667, 0.3783], ["Si", 0.8333, 0.1667, 0.3783], ["C", 0.1667, 0.6667, 0.3645], ["C", 0.3333, 0.0, 0.3645], ["C", 0.1667, 0.1667, 0.3645], ["C", 0.3333, 0.5, 0.3645], ["C", 0.5, 0.8333, 0.3645], ["C", 0.5, 0.3333, 0.3645], ["C", 0.6667, 0.6667, 0.3645], ["C", 0.8333, 0.0, 0.3645], ["C", 0.6667, 0.1667, 0.3645], ["C", 0.8333, 0.5, 0.3645], ["C", 0.0, 0.8333, 0.3645], ["C", 0.0, 0.3333, 0.3645], ["H", 0.1667, 0.6667, 0.3411], ["H", 0.3333, 0.0, 0.3411], ["H", 0.1667, 0.1667, 0.3411], ["H", 0.3333, 0.5, 0.3411], ["H", 0.5, 0.8333, 0.3411], ["H", 0.5, 0.3333, 0.3411], ["H", 0.6667, 0.6667, 0.3411], ["H", 0.8333, 0.0, 0.3411], ["H", 0.6667, 0.1667, 0.3411], ["H", 0.8333, 0.5, 0.3411], ["H", 0.0, 0.8333, 0.3411], ["H", 0.0, 0.3333, 0.3411], ["Si", 0.9992, 0.5002, 0.9991], ["Si", 0.1688, 0.8357, 0.0001], ["Si", 0.0016, 0.0066, 1.0], ["Si", 0.1693, 0.338, 0.9998], ["Si", 0.3365, 0.671, 0.9999], ["Si", 0.3346, 0.1678, 0.9982], ["Si", 0.5046, 0.506, 0.999], ["Si", 0.6706, 0.8383, 0.0001], ["Si", 0.4998, 0.0007, 0.9998], ["Si", 0.6692, 0.3399, 0.9988], ["Si", 0.8388, 0.6742, 0.0005], ["Si", 0.8332, 0.1688, 0.0041], ["C", 0.1667, 0.6672, 0.0135], ["C", 0.3346, 0.0025, 0.0138], ["C", 0.1696, 0.1709, 0.0133], ["C", 0.3362, 0.5037, 0.0134], ["C", 0.5027, 0.8363, 0.0141], ["C", 0.5008, 0.336, 0.0128], ["C", 0.6697, 0.6711, 0.0138], ["C", 0.8353, 0.0027, 0.0149], ["C", 0.6661, 0.1707, 0.0136], ["C", 0.8353, 0.5036, 0.0135], ["C", 0.0043, 0.8406, 0.014], ["C", 0.0019, 0.3363, 0.0142], ["Si", 0.1665, 0.6666, 0.0546], ["Si", 0.3334, 0.0005, 0.0547], ["Si", 0.1677, 0.1674, 0.0545], ["Si", 0.334, 0.5006, 0.0546], ["Si", 0.5002, 0.8335, 0.0549], ["Si", 0.4999, 0.3337, 0.0542], ["Si", 0.6668, 0.6671, 0.0548], ["Si", 0.8336, 0.0002, 0.0556], ["Si", 0.6664, 0.1674, 0.055], ["Si", 0.8336, 0.5005, 0.0546], ["Si", 0.0009, 0.8348, 0.0549], ["Si", 0.0003, 0.3339, 0.0553], ["C", 0.1667, 0.5, 0.0686], ["C", 0.3333, 0.8333, 0.0686], ["C", 0.1667, 1.0, 0.0686], ["C", 0.3333, 0.3333, 0.0686], ["C", 0.5, 0.6667, 0.0686], ["C", 0.5, 0.1667, 0.0686], ["C", 0.6667, 0.5, 0.0686], ["C", 0.8333, 0.8333, 0.0686], ["C", 0.6667, 1.0, 0.0686], ["C", 0.8333, 0.3333, 0.0686], ["C", 0.0, 0.6667, 0.0686], ["C", 0.0, 0.1667, 0.0686], ["Si", 0.1667, 0.5, 0.1099], ["Si", 0.3333, 0.8333, 0.1099], ["Si", 0.1667, 1.0, 0.1099], ["Si", 0.3333, 0.3333, 0.1099], ["Si", 0.5, 0.6667, 0.1099], ["Si", 0.5, 0.1667, 0.1099], ["Si", 0.6667, 0.5, 0.1099], ["Si", 0.8333, 0.8333, 0.1099], ["Si", 0.6667, 1.0, 0.1099], ["Si", 0.8333, 0.3333, 0.1099], ["Si", 0.0, 0.6667, 0.1099], ["Si", 0.0, 0.1667, 0.1099], ["C", 0.1667, 0.6667, 0.1237], ["C", 0.3333, 0.0, 0.1237], ["C", 0.1667, 0.1667, 0.1237], ["C", 0.3333, 0.5, 0.1237], ["C", 0.5, 0.8333, 0.1237], ["C", 0.5, 0.3333, 0.1237], ["C", 0.6667, 0.6667, 0.1237], ["C", 0.8333, 0.0, 0.1237], ["C", 0.6667, 0.1667, 0.1237], ["C", 0.8333, 0.5, 0.1237], ["C", 0.0, 0.8333, 0.1237], ["C", 0.0, 0.3333, 0.1237], ["Si", 0.1667, 0.6667, 0.1649], ["Si", 0.3333, 0.0, 0.1649], ["Si", 0.1667, 0.1667, 0.1649], ["Si", 0.3333, 0.5, 0.1649], ["Si", 0.5, 0.8333, 0.1649], ["Si", 0.5, 0.3333, 0.1649], ["Si", 0.6667, 0.6667, 0.1649], ["Si", 0.8333, 0.0, 0.1649], ["Si", 0.6667, 0.1667, 0.1649], ["Si", 0.8333, 0.5, 0.1649], ["Si", 0.0, 0.8333, 0.1649], ["Si", 0.0, 0.3333, 0.1649], ["C", 1.0, 0.5, 0.1785], ["C", 0.1667, 0.8333, 0.1785], ["C", 0.0, 0.0, 0.1785], ["C", 0.1667, 0.3333, 0.1785], ["C", 0.3333, 0.6667, 0.1785], ["C", 0.3333, 0.1667, 0.1785], ["C", 0.5, 0.5, 0.1785], ["C", 0.6667, 0.8333, 0.1785], ["C", 0.5, 1.0, 0.1785], ["C", 0.6667, 0.3333, 0.1785], ["C", 0.8333, 0.6667, 0.1785], ["C", 0.8333, 0.1667, 0.1785], ["Si", 1.0, 0.5, 0.2198], ["Si", 0.1667, 0.8333, 0.2198], ["Si", 0.0, 0.0, 0.2198], ["Si", 0.1667, 0.3333, 0.2198], ["Si", 0.3333, 0.6667, 0.2198], ["Si", 0.3333, 0.1667, 0.2198], ["Si", 0.5, 0.5, 0.2198], ["Si", 0.6667, 0.8333, 0.2198], ["Si", 0.5, 1.0, 0.2198], ["Si", 0.6667, 0.3333, 0.2198], ["Si", 0.8333, 0.6667, 0.2198], ["Si", 0.8333, 0.1667, 0.2198], ["C", 0.1667, 0.6667, 0.2336], ["C", 0.3333, 0.0, 0.2336], ["C", 0.1667, 0.1667, 0.2336], ["C", 0.3333, 0.5, 0.2336], ["C", 0.5, 0.8333, 0.2336], ["C", 0.5, 0.3333, 0.2336], ["C", 0.6667, 0.6667, 0.2336], ["C", 0.8333, 0.0, 0.2336], ["C", 0.6667, 0.1667, 0.2336], ["C", 0.8333, 0.5, 0.2336], ["C", 0.0, 0.8333, 0.2336], ["C", 0.0, 0.3333, 0.2336], ["H", 0.1667, 0.6667, 0.2569], ["H", 0.3333, 0.0, 0.2569], ["H", 0.1667, 0.1667, 0.2569], ["H", 0.3333, 0.5, 0.2569], ["H", 0.5, 0.8333, 0.2569], ["H", 0.5, 0.3333, 0.2569], ["H", 0.6667, 0.6667, 0.2569], ["H", 0.8333, 0.0, 0.2569], ["H", 0.6667, 0.1667, 0.2569], ["H", 0.8333, 0.5, 0.2569], ["H", 0.0, 0.8333, 0.2569], ["H", 0.0, 0.3333, 0.2569], ["Y", 0.0879, 0.9876, 0.8039], ["O", 0.1683, 0.8314, 0.9646], ["La", 0.7292, 0.552, 0.9284], ["O", 0.2948, 0.9813, 0.8101], ["O", 0.0208, 0.5051, 0.6336], ["O", 0.7877, 0.6085, 0.7494], ["La", 0.5713, 0.4232, 0.7349], ["O", 0.9725, 0.3393, 0.8538], ["O", 0.8358, 0.8558, 0.8123], ["O", 0.0962, 0.9842, 0.8564], ["O", 0.5054, 0.5832, 0.7137], ["O", 0.756, 0.3878, 0.8912], ["O", 0.3342, 0.9826, 0.9082], ["O", 0.6703, 0.3435, 0.9633], ["O", 0.512, 0.4023, 0.7915], ["La", 0.9409, 0.3568, 0.8012], ["O", 0.4997, 0.1566, 0.8531], ["O", 0.5198, 0.1777, 0.7532], ["O", 0.7338, 0.3733, 0.8222], ["O", 0.6917, 0.3435, 0.633], ["Y", 0.4811, 0.7638, 0.7309], ["O", 0.5119, 0.5155, 0.9636], ["O", 0.2576, 0.7395, 0.8521], ["O", 0.9964, 0.0203, 0.9645], ["O", 0.18, 0.5073, 0.7848], ["Y", 0.2915, 0.9594, 0.8599], ["O", 0.4429, 0.6744, 0.8142], ["La", 0.1148, 0.2257, 0.8633], ["O", 0.011, 0.6223, 0.8097], ["O", 0.3468, 0.0856, 0.6894], ["La", 0.7078, 0.1264, 0.7426], ["O", 0.1561, 0.2173, 0.9133], ["Y", 0.4872, 0.255, 0.6568], ["O", 0.2939, 0.5952, 0.9078], ["O", 0.8497, 0.6858, 0.9657], ["O", 0.4905, 0.355, 0.9115], ["La", 0.5676, 0.3999, 0.8633], ["Y", 0.1536, 0.654, 0.9359], ["Y", 0.8617, 0.5076, 0.6627], ["O", 0.4945, 0.476, 0.6368], ["O", 0.6728, 0.0938, 0.9167], ["Y", 0.6386, 0.8845, 0.8011], ["O", 0.9915, 0.9948, 0.6348], ["O", 0.5282, 0.9718, 0.7109], ["O", 0.6568, 0.8183, 0.6331], ["O", 0.784, 0.6218, 0.8541], ["O", 0.6981, 0.1151, 0.7967], ["O", 0.6046, 0.6894, 0.8973], ["La", 0.5358, 0.8401, 0.9302], ["O", 0.2584, 0.6937, 0.7118], ["O", 0.7908, 0.1306, 0.634], ["Y", 0.5293, 0.1863, 0.8023], ["O", 0.1671, 0.8202, 0.6337], ["O", 0.1374, 0.2116, 0.8101], ["La", 0.5453, 0.9223, 0.6607], ["O", 0.087, 0.9046, 0.7591], ["Y", 0.5198, 0.1707, 0.9321], ["La", 0.9468, 0.1325, 0.668], ["O", 0.4255, 0.855, 0.7692], ["La", 0.2001, 0.5269, 0.6681], ["Y", 0.3291, 0.4366, 0.8034], ["La", 0.9342, 0.1727, 0.9366], ["Y", 0.338, 0.4228, 0.9303], ["La", 0.8864, 0.8572, 0.7285], ["O", 0.9574, 0.7154, 0.694], ["La", 0.6635, 0.6661, 0.6683], ["O", 0.3414, 0.68, 0.9645], ["O", 0.3529, 0.6918, 0.6354], ["La", 0.7841, 0.599, 0.8009], ["O", 0.6845, 0.8571, 0.965], ["O", 0.3543, 0.4364, 0.8526], ["O", 0.705, 0.9004, 0.7545], ["O", 0.0132, 0.7031, 0.9077], ["O", 0.1464, 0.3241, 0.637], ["O", 0.8581, 0.3675, 0.755], ["Y", 0.1384, 0.9528, 0.6642], ["O", 0.5021, 0.0023, 0.9648], ["Y", 0.4199, 0.6688, 0.8638], ["La", 0.0094, 0.582, 0.7312], ["O", 0.977, 0.426, 0.6927], ["La", 0.1335, 0.9741, 0.9291], ["Y", 0.2581, 0.7299, 0.8024], ["La", 0.9681, 0.5648, 0.8642], ["O", 0.8295, 0.6599, 0.6343], ["O", 0.046, 0.0397, 0.6981], ["O", 0.732, 0.9007, 0.6902], ["O", 0.9974, 0.4882, 0.9636], ["O", 0.1629, 0.3414, 0.9645], ["O", 0.4925, 0.0535, 0.6316], ["La", 0.8101, 0.8473, 0.8657], ["O", 0.2901, 0.1429, 0.6328], ["O", 0.6224, 0.899, 0.8523], ["La", 0.7252, 0.1589, 0.8679], ["O", 0.8896, 0.073, 0.8893], ["La", 0.3194, 0.9735, 0.7333], ["O", 0.3315, 0.1574, 0.9626], ["O", 0.6495, 0.4261, 0.6881]]}, "structure_after_r2scan": {"lattice_angstrom": [[9.228, 5.328, 0.0], [-9.228, 5.328, 0.0], [0.0, 0.0, 45.823]], "sites_fractional": [["Si", 0.0044, 0.4985, 0.5975], ["Si", 0.1709, 0.8294, 0.5986], ["Si", 0.9962, 0.9961, 0.5978], ["Si", 0.1609, 0.3263, 0.5979], ["Si", 0.3331, 0.6621, 0.5986], ["Si", 0.3213, 0.1575, 0.5972], ["Si", 0.4921, 0.4876, 0.599], ["Si", 0.6635, 0.8339, 0.5995], ["Si", 0.5017, 0.0116, 0.5968], ["Si", 0.6725, 0.3353, 0.5968], ["Si", 0.8332, 0.6656, 0.5991], ["Si", 0.8322, 0.1687, 0.5976], ["C", 0.1691, 0.6644, 0.5842], ["C", 0.3305, 0.9976, 0.5834], ["C", 0.1608, 0.1626, 0.5835], ["C", 0.3311, 0.4953, 0.5849], ["C", 0.498, 0.8358, 0.586], ["C", 0.4971, 0.3259, 0.5849], ["C", 0.6623, 0.663, 0.5865], ["C", 0.8303, 0.9979, 0.5848], ["C", 0.6689, 0.1692, 0.5828], ["C", 0.8374, 0.5027, 0.5843], ["C", 0.0011, 0.8308, 0.5853], ["C", 0.9993, 0.3318, 0.5836], ["Si", 0.1673, 0.6663, 0.5432], ["Si", 0.3325, 0.9994, 0.5428], ["Si", 0.1653, 0.1659, 0.5428], ["Si", 0.3328, 0.4991, 0.5435], ["Si", 0.4995, 0.8339, 0.5438], ["Si", 0.4992, 0.3316, 0.5434], ["Si", 0.6657, 0.666, 0.5441], ["Si", 0.8326, 0.9995, 0.5435], ["Si", 0.6672, 0.1672, 0.5425], ["Si", 0.8344, 0.5008, 0.5432], ["Si", 0.0004, 0.8326, 0.5437], ["Si", 0.9999, 0.333, 0.543], ["C", 0.1667, 0.5, 0.5295], ["C", 0.3333, 0.8333, 0.5295], ["C", 0.1667, 1.0, 0.5295], ["C", 0.3333, 0.3333, 0.5295], ["C", 0.5, 0.6667, 0.5295], ["C", 0.5, 0.1667, 0.5295], ["C", 0.6667, 0.5, 0.5295], ["C", 0.8333, 0.8333, 0.5295], ["C", 0.6667, 1.0, 0.5295], ["C", 0.8333, 0.3333, 0.5295], ["C", 0.0, 0.6667, 0.5295], ["C", 0.0, 0.1667, 0.5295], ["Si", 0.1667, 0.5, 0.4882], ["Si", 0.3333, 0.8333, 0.4882], ["Si", 0.1667, 1.0, 0.4882], ["Si", 0.3333, 0.3333, 0.4882], ["Si", 0.5, 0.6667, 0.4882], ["Si", 0.5, 0.1667, 0.4882], ["Si", 0.6667, 0.5, 0.4882], ["Si", 0.8333, 0.8333, 0.4882], ["Si", 0.6667, 1.0, 0.4882], ["Si", 0.8333, 0.3333, 0.4882], ["Si", 0.0, 0.6667, 0.4882], ["Si", 0.0, 0.1667, 0.4882], ["C", 0.1667, 0.6667, 0.4744], ["C", 0.3333, 0.0, 0.4744], ["C", 0.1667, 0.1667, 0.4744], ["C", 0.3333, 0.5, 0.4744], ["C", 0.5, 0.8333, 0.4744], ["C", 0.5, 0.3333, 0.4744], ["C", 0.6667, 0.6667, 0.4744], ["C", 0.8333, 0.0, 0.4744], ["C", 0.6667, 0.1667, 0.4744], ["C", 0.8333, 0.5, 0.4744], ["C", 0.0, 0.8333, 0.4744], ["C", 0.0, 0.3333, 0.4744], ["Si", 0.1667, 0.6667, 0.4332], ["Si", 0.3333, 0.0, 0.4332], ["Si", 0.1667, 0.1667, 0.4332], ["Si", 0.3333, 0.5, 0.4332], ["Si", 0.5, 0.8333, 0.4332], ["Si", 0.5, 0.3333, 0.4332], ["Si", 0.6667, 0.6667, 0.4332], ["Si", 0.8333, 0.0, 0.4332], ["Si", 0.6667, 0.1667, 0.4332], ["Si", 0.8333, 0.5, 0.4332], ["Si", 0.0, 0.8333, 0.4332], ["Si", 0.0, 0.3333, 0.4332], ["C", 1.0, 0.5, 0.4196], ["C", 0.1667, 0.8333, 0.4196], ["C", 0.0, 0.0, 0.4196], ["C", 0.1667, 0.3333, 0.4196], ["C", 0.3333, 0.6667, 0.4196], ["C", 0.3333, 0.1667, 0.4196], ["C", 0.5, 0.5, 0.4196], ["C", 0.6667, 0.8333, 0.4196], ["C", 0.5, 1.0, 0.4196], ["C", 0.6667, 0.3333, 0.4196], ["C", 0.8333, 0.6667, 0.4196], ["C", 0.8333, 0.1667, 0.4196], ["Si", 1.0, 0.5, 0.3783], ["Si", 0.1667, 0.8333, 0.3783], ["Si", 0.0, 0.0, 0.3783], ["Si", 0.1667, 0.3333, 0.3783], ["Si", 0.3333, 0.6667, 0.3783], ["Si", 0.3333, 0.1667, 0.3783], ["Si", 0.5, 0.5, 0.3783], ["Si", 0.6667, 0.8333, 0.3783], ["Si", 0.5, 1.0, 0.3783], ["Si", 0.6667, 0.3333, 0.3783], ["Si", 0.8333, 0.6667, 0.3783], ["Si", 0.8333, 0.1667, 0.3783], ["C", 0.1667, 0.6667, 0.3645], ["C", 0.3333, 0.0, 0.3645], ["C", 0.1667, 0.1667, 0.3645], ["C", 0.3333, 0.5, 0.3645], ["C", 0.5, 0.8333, 0.3645], ["C", 0.5, 0.3333, 0.3645], ["C", 0.6667, 0.6667, 0.3645], ["C", 0.8333, 0.0, 0.3645], ["C", 0.6667, 0.1667, 0.3645], ["C", 0.8333, 0.5, 0.3645], ["C", 0.0, 0.8333, 0.3645], ["C", 0.0, 0.3333, 0.3645], ["H", 0.1667, 0.6667, 0.3411], ["H", 0.3333, 0.0, 0.3411], ["H", 0.1667, 0.1667, 0.3411], ["H", 0.3333, 0.5, 0.3411], ["H", 0.5, 0.8333, 0.3411], ["H", 0.5, 0.3333, 0.3411], ["H", 0.6667, 0.6667, 0.3411], ["H", 0.8333, 0.0, 0.3411], ["H", 0.6667, 0.1667, 0.3411], ["H", 0.8333, 0.5, 0.3411], ["H", 0.0, 0.8333, 0.3411], ["H", 0.0, 0.3333, 0.3411], ["Si", 0.999, 0.5003, 0.9988], ["Si", 0.1696, 0.8337, 0.0], ["Si", 0.0051, 0.0048, 0.9998], ["Si", 0.1717, 0.3364, 0.9992], ["Si", 0.3377, 0.6698, 1.0], ["Si", 0.3364, 0.1665, 0.9979], ["Si", 0.5062, 0.505, 0.9988], ["Si", 0.6712, 0.8372, 0.0001], ["Si", 0.4997, 0.9976, 0.9998], ["Si", 0.6701, 0.3394, 0.9989], ["Si", 0.8393, 0.6737, 0.0001], ["Si", 0.8337, 0.1682, 0.0092], ["C", 0.1675, 0.6655, 0.0133], ["C", 0.3356, 0.0011, 0.0135], ["C", 0.1714, 0.17, 0.013], ["C", 0.337, 0.5023, 0.0131], ["C", 0.5038, 0.8351, 0.014], ["C", 0.502, 0.3349, 0.0126], ["C", 0.6707, 0.6707, 0.0136], ["C", 0.8373, 0.0026, 0.0145], ["C", 0.6665, 0.1691, 0.0134], ["C", 0.8358, 0.503, 0.0133], ["C", 0.0051, 0.8388, 0.0138], ["C", 0.0028, 0.3355, 0.0135], ["Si", 0.1664, 0.6665, 0.0545], ["Si", 0.3332, 0.9999, 0.0545], ["Si", 0.1685, 0.1672, 0.0544], ["Si", 0.3345, 0.5001, 0.0544], ["Si", 0.4999, 0.8328, 0.0549], ["Si", 0.5, 0.3338, 0.0541], ["Si", 0.6665, 0.6667, 0.0546], ["Si", 0.834, 0.9995, 0.0561], ["Si", 0.6655, 0.167, 0.0557], ["Si", 0.8336, 0.501, 0.0545], ["Si", 0.0015, 0.8346, 0.0548], ["Si", 0.0012, 0.3344, 0.0558], ["C", 0.1667, 0.5, 0.0686], ["C", 0.3333, 0.8333, 0.0686], ["C", 0.1667, 1.0, 0.0686], ["C", 0.3333, 0.3333, 0.0686], ["C", 0.5, 0.6667, 0.0686], ["C", 0.5, 0.1667, 0.0686], ["C", 0.6667, 0.5, 0.0686], ["C", 0.8333, 0.8333, 0.0686], ["C", 0.6667, 1.0, 0.0686], ["C", 0.8333, 0.3333, 0.0686], ["C", 0.0, 0.6667, 0.0686], ["C", 0.0, 0.1667, 0.0686], ["Si", 0.1667, 0.5, 0.1099], ["Si", 0.3333, 0.8333, 0.1099], ["Si", 0.1667, 1.0, 0.1099], ["Si", 0.3333, 0.3333, 0.1099], ["Si", 0.5, 0.6667, 0.1099], ["Si", 0.5, 0.1667, 0.1099], ["Si", 0.6667, 0.5, 0.1099], ["Si", 0.8333, 0.8333, 0.1099], ["Si", 0.6667, 1.0, 0.1099], ["Si", 0.8333, 0.3333, 0.1099], ["Si", 0.0, 0.6667, 0.1099], ["Si", 0.0, 0.1667, 0.1099], ["C", 0.1667, 0.6667, 0.1237], ["C", 0.3333, 0.0, 0.1237], ["C", 0.1667, 0.1667, 0.1237], ["C", 0.3333, 0.5, 0.1237], ["C", 0.5, 0.8333, 0.1237], ["C", 0.5, 0.3333, 0.1237], ["C", 0.6667, 0.6667, 0.1237], ["C", 0.8333, 0.0, 0.1237], ["C", 0.6667, 0.1667, 0.1237], ["C", 0.8333, 0.5, 0.1237], ["C", 0.0, 0.8333, 0.1237], ["C", 0.0, 0.3333, 0.1237], ["Si", 0.1667, 0.6667, 0.1649], ["Si", 0.3333, 0.0, 0.1649], ["Si", 0.1667, 0.1667, 0.1649], ["Si", 0.3333, 0.5, 0.1649], ["Si", 0.5, 0.8333, 0.1649], ["Si", 0.5, 0.3333, 0.1649], ["Si", 0.6667, 0.6667, 0.1649], ["Si", 0.8333, 0.0, 0.1649], ["Si", 0.6667, 0.1667, 0.1649], ["Si", 0.8333, 0.5, 0.1649], ["Si", 0.0, 0.8333, 0.1649], ["Si", 0.0, 0.3333, 0.1649], ["C", 1.0, 0.5, 0.1785], ["C", 0.1667, 0.8333, 0.1785], ["C", 0.0, 0.0, 0.1785], ["C", 0.1667, 0.3333, 0.1785], ["C", 0.3333, 0.6667, 0.1785], ["C", 0.3333, 0.1667, 0.1785], ["C", 0.5, 0.5, 0.1785], ["C", 0.6667, 0.8333, 0.1785], ["C", 0.5, 1.0, 0.1785], ["C", 0.6667, 0.3333, 0.1785], ["C", 0.8333, 0.6667, 0.1785], ["C", 0.8333, 0.1667, 0.1785], ["Si", 1.0, 0.5, 0.2198], ["Si", 0.1667, 0.8333, 0.2198], ["Si", 0.0, 0.0, 0.2198], ["Si", 0.1667, 0.3333, 0.2198], ["Si", 0.3333, 0.6667, 0.2198], ["Si", 0.3333, 0.1667, 0.2198], ["Si", 0.5, 0.5, 0.2198], ["Si", 0.6667, 0.8333, 0.2198], ["Si", 0.5, 1.0, 0.2198], ["Si", 0.6667, 0.3333, 0.2198], ["Si", 0.8333, 0.6667, 0.2198], ["Si", 0.8333, 0.1667, 0.2198], ["C", 0.1667, 0.6667, 0.2336], ["C", 0.3333, 0.0, 0.2336], ["C", 0.1667, 0.1667, 0.2336], ["C", 0.3333, 0.5, 0.2336], ["C", 0.5, 0.8333, 0.2336], ["C", 0.5, 0.3333, 0.2336], ["C", 0.6667, 0.6667, 0.2336], ["C", 0.8333, 0.0, 0.2336], ["C", 0.6667, 0.1667, 0.2336], ["C", 0.8333, 0.5, 0.2336], ["C", 0.0, 0.8333, 0.2336], ["C", 0.0, 0.3333, 0.2336], ["H", 0.1667, 0.6667, 0.2569], ["H", 0.3333, 0.0, 0.2569], ["H", 0.1667, 0.1667, 0.2569], ["H", 0.3333, 0.5, 0.2569], ["H", 0.5, 0.8333, 0.2569], ["H", 0.5, 0.3333, 0.2569], ["H", 0.6667, 0.6667, 0.2569], ["H", 0.8333, 0.0, 0.2569], ["H", 0.6667, 0.1667, 0.2569], ["H", 0.8333, 0.5, 0.2569], ["H", 0.0, 0.8333, 0.2569], ["H", 0.0, 0.3333, 0.2569], ["Y", 0.1036, 0.9761, 0.8041], ["O", 0.1697, 0.826, 0.9644], ["La", 0.7387, 0.5426, 0.929], ["O", 0.3112, 0.9716, 0.8103], ["O", 0.0196, 0.5013, 0.6333], ["O", 0.7912, 0.6065, 0.7489], ["La", 0.5752, 0.4145, 0.735], ["O", 0.9846, 0.3281, 0.8538], ["O", 0.8514, 0.847, 0.8114], ["O", 0.1094, 0.9757, 0.8559], ["O", 0.4753, 0.543, 0.7154], ["O", 0.768, 0.3802, 0.8914], ["O", 0.3408, 0.9719, 0.9085], ["O", 0.6726, 0.3378, 0.9633], ["O", 0.5274, 0.3929, 0.7932], ["La", 0.9552, 0.3476, 0.8012], ["O", 0.5098, 0.147, 0.8533], ["O", 0.5267, 0.17, 0.7532], ["O", 0.7496, 0.3627, 0.8237], ["O", 0.6883, 0.348, 0.6324], ["Y", 0.5136, 0.7613, 0.7281], ["O", 0.5151, 0.5133, 0.9633], ["O", 0.2734, 0.7318, 0.8519], ["O", 0.9993, 0.0151, 0.9642], ["O", 0.1926, 0.4966, 0.7855], ["Y", 0.3031, 0.948, 0.8602], ["O", 0.4583, 0.6669, 0.8138], ["La", 0.1274, 0.2167, 0.8629], ["O", 0.0276, 0.6161, 0.8106], ["O", 0.3432, 0.0376, 0.6864], ["La", 0.7235, 0.1303, 0.7426], ["O", 0.1624, 0.2093, 0.9131], ["Y", 0.4903, 0.2324, 0.6569], ["O", 0.3016, 0.5882, 0.9077], ["O", 0.8517, 0.6861, 0.9652], ["O", 0.4974, 0.3474, 0.9112], ["La", 0.5781, 0.3909, 0.8632], ["Y", 0.1591, 0.6488, 0.9361], ["Y", 0.8641, 0.5051, 0.6625], ["O", 0.4768, 0.4581, 0.6347], ["O", 0.6802, 0.0858, 0.9166], ["Y", 0.6545, 0.8774, 0.8007], ["O", 0.9879, 0.9867, 0.6337], ["O", 0.569, 0.9834, 0.7078], ["O", 0.6578, 0.8381, 0.6358], ["O", 0.7928, 0.6115, 0.8533], ["O", 0.7079, 0.1063, 0.7968], ["O", 0.6147, 0.6831, 0.8965], ["La", 0.5397, 0.8324, 0.9305], ["O", 0.293, 0.7189, 0.7072], ["O", 0.8272, 0.1752, 0.6328], ["Y", 0.5432, 0.18, 0.8026], ["O", 0.1895, 0.8283, 0.6342], ["O", 0.153, 0.201, 0.8092], ["La", 0.4278, 0.8689, 0.6635], ["O", 0.1064, 0.8882, 0.7596], ["Y", 0.5249, 0.1632, 0.9322], ["La", 0.8492, 0.0375, 0.6653], ["O", 0.4332, 0.8398, 0.7666], ["La", 0.1789, 0.4688, 0.6666], ["Y", 0.3431, 0.4283, 0.8033], ["La", 0.9385, 0.1607, 0.9357], ["Y", 0.3434, 0.4139, 0.9305], ["La", 0.8995, 0.8525, 0.7297], ["O", 0.9787, 0.7195, 0.6944], ["La", 0.6291, 0.6304, 0.6659], ["O", 0.3448, 0.6791, 0.9644], ["O", 0.337, 0.6543, 0.635], ["La", 0.7997, 0.5869, 0.8], ["O", 0.6923, 0.8629, 0.9651], ["O", 0.3645, 0.4278, 0.852], ["O", 0.7251, 0.9055, 0.7549], ["O", 0.0197, 0.6999, 0.9072], ["O", 0.1499, 0.3151, 0.6335], ["O", 0.8677, 0.3772, 0.7574], ["Y", 0.1249, 0.9454, 0.664], ["O", 0.5059, 0.9993, 0.9647], ["Y", 0.4326, 0.6599, 0.8639], ["La", 0.0236, 0.5862, 0.7304], ["O", 0.9744, 0.428, 0.6942], ["La", 0.1387, 0.9666, 0.9292], ["Y", 0.273, 0.7204, 0.8023], ["La", 0.9774, 0.5541, 0.8642], ["O", 0.8313, 0.6616, 0.6353], ["O", 0.0234, 0.031, 0.6959], ["O", 0.7041, 0.8229, 0.6964], ["O", 0.9964, 0.4868, 0.9632], ["O", 0.1632, 0.3389, 0.9638], ["O", 0.5083, 0.0505, 0.6321], ["La", 0.8207, 0.8359, 0.8654], ["O", 0.2956, 0.1396, 0.6327], ["O", 0.637, 0.8925, 0.8516], ["La", 0.7357, 0.15, 0.8677], ["O", 0.9005, 0.0617, 0.8894], ["La", 0.3335, 0.9547, 0.7345], ["O", 0.3351, 0.1564, 0.9621], ["O", 0.6456, 0.4151, 0.6876]]}, "definitions": "The barrier for holes is the channel's valence edge less the insulator's, and that for electrons is the insulator's conduction edge less the channel's. By our own rule, the glass's valence edge passes over one filled level for every 20 anions, which in oxides usually puts it 0.2 to 0.7 eV under the highest, and with nitrogen can put it further. Its conduction edge passes over up to as many empty levels that are spread over fewer than ten atoms.", "notes_on_the_results": {"caveats": ["Half or more of this design's stacks partly crystallised, so its mean barriers aren't those of a wholly amorphous insulator."]}, "run_times": ["r²SCAN and HSE06 on the channel's crystal (8 atoms): 8 s on 16 vCPUs (Intel Xeon).", "melt, quench and vibrations of the glass with PET-MAD, 6 runs (95 atoms): 1,026 to 1,241 s each on 4 vCPUs (AMD EPYC, Intel Xeon).", "r²SCAN relaxation of the glass in the DFT code, 6 runs (95 atoms): 117 to 526 s each on 16 vCPUs (AMD EPYC).", "levels of the glass in the DFT code, once with HSE06 and twice with dielectric-dependent PBE0, 6 runs (95 atoms): 269 to 451 s each on 16 vCPUs (AMD EPYC).", "melt and quench of the insulator on the channel with PET-MAD, 10 runs (265 atoms): 1,168 to 1,535 s each on 16 vCPUs (AMD EPYC).", "r²SCAN relaxation of the stack in the DFT code, 10 runs (361 atoms): 256 to 738 s each on 16 vCPUs (AMD EPYC, Intel Xeon)."]}